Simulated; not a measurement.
{"formula": "OsS2", "space_group": "Pa-3", "property": "each d shell's own U and V, and the gap and moments with them", "method": {"name": "linear response for U and V in r²SCAN, starting from the crystal as relaxed in r²SCAN", "program": "dft", "settings": {"element": "Os"}, "run_in": "r²SCAN+U+V", "as_run": ["The DFT code calculated U and V by linear response in r²SCAN, without spin and with no atom moved, and repeated that until they were self-consistent."], "by_quantity": ["band gap: r²SCAN with its own U and V"], "in_general": "U, the repulsion within a d shell, and V, that with the ligands' p shells, come from their occupations' response to shifted levels, self-consistently in r²SCAN, on the ground state's structure and magnetic order. A U belongs to its functional and orbitals, here the 2+ ions'. Gaps missed measured ones by 0.4 eV on average in chlorides, bromides and chalcogenides, and 1 in oxides. MnF₂'s is over 3 eV too narrow. The DFT code calculates the states, their responses and each U and V. Our own scripts take means, gaps and orbitals' shares from its outputs, and the middle of any V that it gives only as a range.", "caveats": ["U and V are calculated, but the orbitals on which they act were chosen here partly for giving gaps nearer to some measured ones, perhaps including this crystal's."]}, "notes": ["The DFT code calculated U and V by linear response in r²SCAN, without spin and with no atom moved, and repeated that until they were self-consistent."], "values": {"mean_U_by_linear_response_in_r²SCAN_in_eV": 4.77, "mean_V_to_the_ligands_by_linear_response_in_r²SCAN_in_eV": 0.46, "band_gap_by_r²SCAN+U+V_in_eV": 1.17, "band_gap_by_r²SCAN+U_with_its_own_U_and_no_V_in_eV": 1.21, "largest_moment_of_an_atom_by_r²SCAN+U+V_in_μB": 0}, "structure": {"cell": {"a": 5.638}, "sites": [["Os", "4a", 0, 0, 0], ["S", "8c", 0.385, 0.385, 0.385]], "relaxed_in": "r²SCAN", "starting_structure": "a measured one from the Crystallography Open Database"}, "notes_on_the_results": {"notes": ["U: Os 4.77 eV. V: Os–S 0.46 eV at 2.36 Å.", "Raising the d levels of one Os atom drives electrons out of its shell at 0.364 per eV with the potential held, and at 0.139 once the other electrons have responded. U is roughly the difference of those two rates' reciprocals.", "Occupations of the natural d orbitals, out of 1: Os, 6.98 electrons, 0.92, 0.88 × 2, 0.41 × 2 of each spin.", "Band gap: U and V give 1.17 eV, the same U alone gives 1.21 eV, and plain r²SCAN gives 0.11 eV.", "Within 0.3 eV of the k-mesh's band edges, the valence band is 51% Os d and 43% S p, and the conduction band 89% S p. Here d is counted on the 2+ ions' orbitals."]}, "run_times": {"this_calculation": ["r²SCAN+U+V self-consistent Hubbard parameters by DFPT with ground states and bands (12 atoms, 2×2×2 k-mesh, 4-point q-mesh): 2.9 min on 4 vCPUs (Intel Xeon)."]}}